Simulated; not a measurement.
{"material": "GaAs₀.₅₆₂₅P₀.₃₁₂₅Sb₀.₁₂₅/Zn₀.₁₈₇₅Cd₀.₃₁₂₅Mg₀.₅S on Ge(110)", "family": "junctions between semiconductors of different families", "design": {"substrate": "Ge", "face": "110", "first": "GaAs0.5625P0.3125Sb0.125", "second": "Zn0.1875Cd0.3125Mg0.5S"}, "junction": "GaAs₀.₅₆₂₅P₀.₃₁₂₅Sb₀.₁₂₅/Zn₀.₁₈₇₅Cd₀.₃₁₂₅Mg₀.₅S on Ge(110)", "substrate": "Ge", "face": "110", "method": "VASP. Each layer is strained to the substrate's lattice and relaxed in r²SCAN+rVV10. Its band edges are HSE06's, plus the shift that spin–orbit coupling gives the valence edge in r²SCAN. A superlattice of the two, relaxed in r²SCAN, lines them up. An alloy's conduction edge is the centre of its lowest unfolded valley. Its valence edge comes from the centre of its cell's three top levels, split again by the standard three-band formula, with its parents' calculated splitting under this strain and the cell's own strength of spin–orbit coupling.", "check_against_measurements": {"summary": "Against 14 measured junctions between families, the barrier for holes missed by 0.38 eV on average and by up to 0.75. Ten have germanium or its tin alloy as one side, six of them from one laboratory, and all ten steps came out too large in size. Only two join a III–V to a II–VI, and both came out about 0.2 eV too small. The other two, with silicon and copper chloride, came out 0.6 eV too small, and silicon-rich layers were left out of these rules after that was seen. Ten were measured on (001), where the offset depends on the interface's make-up, and all were calculated on (110). Barriers for electrons missed by 0.34 on average, their changes were no better than predicting none, and the gaps weren't scored.", "properties": {"barrier for holes": {"bar": "missed, with values 0.38 eV off on average against a bar of 0.34, though its error in a change is 0.17 where predicting no change has 0.49", "least_change_taken_as_resolved": "0.65 eV"}}, "failed": {"barrier for electrons": "an error in a change of 0.34 eV, against a bar of 0.17 and 0.33 for predicting no change"}}, "limits": "The atoms are at rest and the interfaces abrupt. Each layer is taken as coherent and uniform, whether or not it could be grown so. This method's gaps are mostly too small, by up to about 0.3 eV in cubic III–V compounds, 0.5 in cubic II–VI ones and 0.9 in ZnO, so it can close a narrow gap that is really open. Real interfaces between families mix and dope each other, which is left out. Against the centre of the top levels in cells of 256 atoms, in r²SCAN without spin–orbit coupling, an alloy's valence edge was mostly within 0.04 eV, but up to 0.12 too low in alloys of very unlike anions, whose highest, partly localised level lay up to 0.18 above it. The small cell also mixes the valleys, so the conduction edge can lie 0.3 eV above the cell's lowest level, and is then uncertain by about 0.1.", "definition": "A barrier is the step in energy that a carrier meets in passing from the first layer into the second, as the mean of the superlattice's two interfaces. For electrons it is the second layer's conduction edge less the first's, and for holes the first layer's valence edge less the second's.", "barriers_eV": {"HSE06": {"electrons": -0.11, "holes": 2.024}, "HSE06 with spin–orbit coupling": {"electrons": -0.11, "holes": 2.125}}, "alignment_as_calculated": "of type II, with electrons in the second layer and holes in the first, whose edges lie 1.24 eV apart, though its smaller barrier is near enough to zero for the method's error to change the type", "first_layer": {"material": "GaAs0.5625P0.3125Sb0.125", "cell": "one special quasirandom structure of 32 atoms", "unstrained_a_by_Vegards_law_A": 5.641, "mean_strain_in_plane_percent": 0.16, "strain_along_growth_axis_percent": -0.07, "mean_tensile_stress_in_plane_GPa": 0.3, "mean_bond_lengths_A": {"Ga–As": 2.449, "Ga–P": 2.392, "Ga–Sb": 2.567}, "band_gap_eV": {"HSE06": 1.466, "HSE06 with spin–orbit coupling": 1.349}, "HSE06_valleys_above_conduction_edge_eV": {"Γ": [0.0], "L": [0.2, 0.19, 0.22, 0.21], "Δ": [0.38, 0.37, 0.36], "X": [0.44, 0.42, 0.42]}, "splitting_of_top_two_valence_bands_from_its_parents_under_this_strain_eV": 0.012, "small_cells_own_highest_level_above_the_valence_edge_eV": 0.04, "structure_before_relaxing": {"cell_A": [[7.99, 0.0, 0.0], [0.0, 11.3, 0.0], [0.0, 0.0, 7.97]], "symbols": ["Ga", "As", "Ga", "P", "Ga", "As", "Ga", "P", "Ga", "As", "Ga", "As", "Ga", "As", "Ga", "Sb", "Ga", "P", "Ga", "As", "Ga", "As", "Ga", "P", "Ga", "Sb", "Ga", "As", "Ga", "P", "Ga", "As"], "positions_A": [[0.0, 0.0, 0.996], [0.0, 1.412, 2.989], [1.998, 2.825, 2.989], [1.998, 4.238, 0.996], [0.0, 0.0, 4.981], [0.0, 1.412, 6.974], [1.998, 2.825, 6.974], [1.998, 4.238, 4.981], [0.0, 5.65, 0.996], [0.0, 7.062, 2.989], [1.998, 8.475, 2.989], [1.998, 9.888, 0.996], [0.0, 5.65, 4.981], [0.0, 7.062, 6.974], [1.998, 8.475, 6.974], [1.998, 9.888, 4.981], [3.995, 0.0, 0.996], [3.995, 1.412, 2.989], [5.993, 2.825, 2.989], [5.993, 4.238, 0.996], [3.995, 0.0, 4.981], [3.995, 1.412, 6.974], [5.993, 2.825, 6.974], [5.993, 4.238, 4.981], [3.995, 5.65, 0.996], [3.995, 7.062, 2.989], [5.993, 8.475, 2.989], [5.993, 9.888, 0.996], [3.995, 5.65, 4.981], [3.995, 7.062, 6.974], [5.993, 8.475, 6.974], [5.993, 9.888, 4.981]]}, "structure_after_relaxing": {"cell_A": [[7.99, 0.0, 0.0], [0.0, 11.3, 0.0], [0.0, 0.0, 7.972]], "symbols": ["Ga", "As", "Ga", "P", "Ga", "As", "Ga", "P", "Ga", "As", "Ga", "As", "Ga", "As", "Ga", "Sb", "Ga", "P", "Ga", "As", "Ga", "As", "Ga", "P", "Ga", "Sb", "Ga", "As", "Ga", "P", "Ga", "As"], "positions_A": [[-0.001, 0.034, 0.972], [-0.006, 1.474, 2.981], [2.049, 2.87, 2.995], [2.0, 4.21, 0.983], [-0.077, 0.104, 5.006], [-0.007, 1.482, 6.986], [1.988, 2.88, 6.973], [2.001, 4.214, 5.0], [0.031, 5.574, 0.998], [-0.02, 6.998, 2.983], [1.894, 8.464, 2.899], [1.999, 9.911, 0.967], [0.003, 5.561, 4.987], [-0.005, 7.002, 6.986], [2.056, 8.346, 7.048], [1.998, 9.908, 4.999], [4.0, 0.063, 1.04], [4.006, 1.479, 2.98], [5.944, 2.856, 3.019], [5.992, 4.213, 0.984], [4.07, 0.127, 4.931], [4.002, 1.47, 6.981], [6.0, 2.864, 6.946], [5.991, 4.215, 4.998], [3.964, 5.551, 0.878], [4.0, 7.014, 2.986], [6.077, 8.537, 2.99], [5.994, 9.915, 0.98], [3.994, 5.538, 5.106], [4.007, 6.988, 6.987], [5.944, 8.42, 6.983], [5.993, 9.919, 5.005]]}}, "second_layer": {"material": "Zn0.1875Cd0.3125Mg0.5S", "cell": "one special quasirandom structure of 32 atoms", "unstrained_a_by_Vegards_law_A": 5.663, "mean_strain_in_plane_percent": -0.23, "strain_along_growth_axis_percent": 0.18, "mean_tensile_stress_in_plane_GPa": -0.1, "mean_bond_lengths_A": {"Cd–S": 2.528, "Mg–S": 2.441, "Zn–S": 2.353}, "band_gap_eV": {"HSE06": 3.379, "HSE06 with spin–orbit coupling": 3.364}, "HSE06_valleys_above_conduction_edge_eV": {"Γ": [0.0], "X": [1.2, 1.18, 1.13], "Δ": [1.36, 1.34, 1.32], "L": [1.66, 1.65, 1.59, 1.59]}, "splitting_of_top_two_valence_bands_from_its_parents_under_this_strain_eV": 0.014, "small_cells_own_highest_level_above_the_valence_edge_eV": 0.035, "structure_before_relaxing": {"cell_A": [[7.99, 0.0, 0.0], [0.0, 11.3, 0.0], [0.0, 0.0, 8.02]], "symbols": ["Zn", "S", "Mg", "S", "Cd", "S", "Mg", "S", "Zn", "S", "Cd", "S", "Mg", "S", "Mg", "S", "Cd", "S", "Cd", "S", "Mg", "S", "Mg", "S", "Mg", "S", "Cd", "S", "Mg", "S", "Zn", "S"], "positions_A": [[0.0, 0.0, 1.002], [0.0, 1.412, 3.007], [1.998, 2.825, 3.007], [1.998, 4.238, 1.002], [0.0, 0.0, 5.012], [0.0, 1.412, 7.017], [1.998, 2.825, 7.017], [1.998, 4.238, 5.012], [0.0, 5.65, 1.002], [0.0, 7.062, 3.007], [1.998, 8.475, 3.007], [1.998, 9.888, 1.002], [0.0, 5.65, 5.012], [0.0, 7.062, 7.017], [1.998, 8.475, 7.017], [1.998, 9.888, 5.012], [3.995, 0.0, 1.002], [3.995, 1.412, 3.007], [5.993, 2.825, 3.007], [5.993, 4.238, 1.002], [3.995, 0.0, 5.012], [3.995, 1.412, 7.017], [5.993, 2.825, 7.017], [5.993, 4.238, 5.012], [3.995, 5.65, 1.002], [3.995, 7.062, 3.007], [5.993, 8.475, 3.007], [5.993, 9.888, 1.002], [3.995, 5.65, 5.012], [3.995, 7.062, 7.017], [5.993, 8.475, 7.017], [5.993, 9.888, 5.012]]}, "structure_after_relaxing": {"cell_A": [[7.99, 0.0, 0.0], [0.0, 11.3, 0.0], [0.0, 0.0, 8.023]], "symbols": ["Zn", "S", "Mg", "S", "Cd", "S", "Mg", "S", "Zn", "S", "Cd", "S", "Mg", "S", "Mg", "S", "Cd", "S", "Cd", "S", "Mg", "S", "Mg", "S", "Mg", "S", "Cd", "S", "Mg", "S", "Zn", "S"], "positions_A": [[-0.018, 0.003, 0.956], [0.042, 1.34, 2.889], [1.968, 2.86, 2.982], [1.952, 4.31, 0.989], [-0.015, 0.014, 5.055], [-0.003, 1.45, 7.141], [1.994, 2.855, 7.048], [1.997, 4.233, 5.026], [0.004, 5.651, 0.95], [-0.002, 6.875, 2.948], [1.954, 8.463, 2.983], [1.874, 9.933, 0.939], [-0.0, 5.628, 5.046], [-0.036, 7.05, 7.066], [1.993, 8.448, 7.05], [2.04, 9.853, 5.081], [4.007, -0.008, 0.976], [3.936, 1.408, 3.067], [6.009, 2.861, 2.986], [6.042, 4.347, 0.939], [3.997, -0.023, 5.044], [3.997, 1.487, 6.962], [5.997, 2.853, 7.05], [5.989, 4.273, 5.084], [3.996, 5.679, 0.974], [3.993, 6.979, 3.005], [6.032, 8.466, 2.988], [6.109, 9.877, 0.884], [3.995, 5.675, 5.047], [4.059, 7.13, 7.036], [6.033, 8.427, 7.045], [5.949, 9.805, 5.138]]}}, "superlattice_before_relaxing": {"cell_A": [[7.99, 0.0, 0.0], [0.0, 11.3, 0.0], [0.0, 0.0, 31.991]], "symbols": ["Ga", "As", "Ga", "P", "Ga", "As", "Ga", "P", "Ga", "As", "Ga", "As", "Ga", "As", "Ga", "Sb", "Ga", "P", "Ga", "As", "Ga", "As", "Ga", "P", "Ga", "Sb", "Ga", "As", "Ga", "P", "Ga", "As", "Ga", "As", "Ga", "P", "Ga", "As", "Ga", "P", "Ga", "As", "Ga", "As", "Ga", "As", "Ga", "Sb", "Ga", "P", "Ga", "As", "Ga", "As", "Ga", "P", "Ga", "Sb", "Ga", "As", "Ga", "P", "Ga", "As", "Zn", "S", "Mg", "S", "Cd", "S", "Mg", "S", "Zn", "S", "Cd", "S", "Mg", "S", "Mg", "S", "Cd", "S", "Cd", "S", "Mg", "S", "Mg", "S", "Mg", "S", "Cd", "S", "Mg", "S", "Zn", "S", "Zn", "S", "Mg", "S", "Cd", "S", "Mg", "S", "Zn", "S", "Cd", "S", "Mg", "S", "Mg", "S", "Cd", "S", "Cd", "S", "Mg", "S", "Mg", "S", "Mg", "S", "Cd", "S", "Mg", "S", "Zn", "S"], "positions_A": [[7.989, 0.034, 0.972], [7.984, 1.474, 2.981], [2.049, 2.87, 2.995], [2.0, 4.21, 0.983], [7.914, 0.104, 5.006], [7.983, 1.482, 6.986], [1.988, 2.88, 6.973], [2.001, 4.214, 5.0], [0.031, 5.574, 0.998], [7.971, 6.998, 2.983], [1.894, 8.464, 2.899], [1.999, 9.911, 0.967], [0.003, 5.561, 4.987], [7.985, 7.002, 6.986], [2.056, 8.346, 7.048], [1.998, 9.908, 4.999], [4.0, 0.063, 1.04], [4.006, 1.479, 2.98], [5.944, 2.856, 3.019], [5.992, 4.213, 0.984], [4.07, 0.127, 4.931], [4.002, 1.47, 6.981], [6.0, 2.864, 6.946], [5.991, 4.215, 4.998], [3.964, 5.551, 0.878], [4.0, 7.014, 2.986], [6.077, 8.537, 2.99], [5.994, 9.915, 0.98], [3.994, 5.538, 5.106], [4.007, 6.988, 6.987], [5.944, 8.42, 6.983], [5.993, 9.919, 5.005], [7.989, 0.034, 8.944], [7.984, 1.474, 10.953], [2.049, 2.87, 10.967], [2.0, 4.21, 8.955], [7.914, 0.104, 12.978], [7.983, 1.482, 14.959], [1.988, 2.88, 14.946], [2.001, 4.214, 12.972], [0.031, 5.574, 8.97], [7.971, 6.998, 10.955], [1.894, 8.464, 10.871], [1.999, 9.911, 8.939], [0.003, 5.561, 12.959], [7.985, 7.002, 14.958], [2.056, 8.346, 15.02], [1.998, 9.908, 12.971], [4.0, 0.063, 9.013], [4.006, 1.479, 10.953], [5.944, 2.856, 10.992], [5.992, 4.213, 8.956], [4.07, 0.127, 12.904], [4.002, 1.47, 14.953], [6.0, 2.864, 14.918], [5.991, 4.215, 12.971], [3.964, 5.551, 8.85], [4.0, 7.014, 10.958], [6.077, 8.537, 10.963], [5.994, 9.915, 8.952], [3.994, 5.538, 13.079], [4.007, 6.988, 14.959], [5.944, 8.42, 14.956], [5.993, 9.919, 12.977], [7.973, 0.003, 16.901], [0.042, 1.34, 18.834], [1.968, 2.86, 18.927], [1.952, 4.31, 16.933], [7.975, 0.014, 20.999], [7.987, 1.45, 23.085], [1.994, 2.855, 22.992], [1.997, 4.233, 20.97], [0.004, 5.651, 16.894], [7.988, 6.875, 18.892], [1.954, 8.463, 18.927], [1.874, 9.933, 16.884], [7.99, 5.628, 20.99], [7.954, 7.05, 23.011], [1.993, 8.448, 22.995], [2.04, 9.853, 21.026], [4.007, 11.292, 16.921], [3.936, 1.408, 19.012], [6.009, 2.861, 18.93], [6.042, 4.347, 16.884], [3.997, 11.277, 20.989], [3.997, 1.487, 22.906], [5.997, 2.853, 22.995], [5.989, 4.273, 21.029], [3.996, 5.679, 16.918], [3.993, 6.979, 18.95], [6.032, 8.466, 18.932], [6.109, 9.877, 16.828], [3.995, 5.675, 20.991], [4.059, 7.13, 22.981], [6.033, 8.427, 22.989], [5.949, 9.805, 21.083], [7.973, 0.003, 24.924], [0.042, 1.34, 26.857], [1.968, 2.86, 26.95], [1.952, 4.31, 24.956], [7.975, 0.014, 29.023], [7.987, 1.45, 31.109], [1.994, 2.855, 31.016], [1.997, 4.233, 28.994], [0.004, 5.651, 24.918], [7.988, 6.875, 26.915], [1.954, 8.463, 26.95], [1.874, 9.933, 24.907], [7.99, 5.628, 29.014], [7.954, 7.05, 31.034], [1.993, 8.448, 31.018], [2.04, 9.853, 29.049], [4.007, 11.292, 24.944], [3.936, 1.408, 27.035], [6.009, 2.861, 26.954], [6.042, 4.347, 24.907], [3.997, 11.277, 29.012], [3.997, 1.487, 30.93], [5.997, 2.853, 31.018], [5.989, 4.273, 29.052], [3.996, 5.679, 24.942], [3.993, 6.979, 26.973], [6.032, 8.466, 26.955], [6.109, 9.877, 24.852], [3.995, 5.675, 29.015], [4.059, 7.13, 31.004], [6.033, 8.427, 31.013], [5.949, 9.805, 29.106]]}, "superlattice_after_relaxing": {"cell_A": [[7.99, 0.0, 0.0], [0.0, 11.3, 0.0], [0.0, 0.0, 31.991]], "symbols": ["Ga", "As", "Ga", "P", "Ga", "As", "Ga", "P", "Ga", "As", "Ga", "As", "Ga", "As", "Ga", "Sb", "Ga", "P", "Ga", "As", "Ga", "As", "Ga", "P", "Ga", "Sb", "Ga", "As", "Ga", "P", "Ga", "As", "Ga", "As", "Ga", "P", "Ga", "As", "Ga", "P", "Ga", "As", "Ga", "As", "Ga", "As", "Ga", "Sb", "Ga", "P", "Ga", "As", "Ga", "As", "Ga", "P", "Ga", "Sb", "Ga", "As", "Ga", "P", "Ga", "As", "Zn", "S", "Mg", "S", "Cd", "S", "Mg", "S", "Zn", "S", "Cd", "S", "Mg", "S", "Mg", "S", "Cd", "S", "Cd", "S", "Mg", "S", "Mg", "S", "Mg", "S", "Cd", "S", "Mg", "S", "Zn", "S", "Zn", "S", "Mg", "S", "Cd", "S", "Mg", "S", "Zn", "S", "Cd", "S", "Mg", "S", "Mg", "S", "Cd", "S", "Cd", "S", "Mg", "S", "Mg", "S", "Mg", "S", "Cd", "S", "Mg", "S", "Zn", "S"], "positions_A": [[7.984, 0.127, 1.06], [7.974, 1.646, 2.995], [2.043, 3.041, 3.018], [1.981, 4.327, 1.011], [7.915, 0.251, 5.006], [7.983, 1.635, 6.986], [1.989, 3.035, 6.981], [2.0, 4.373, 5.019], [0.006, 5.655, 1.038], [7.967, 7.158, 2.961], [1.89, 8.629, 2.861], [1.983, 10.056, 0.921], [0.004, 5.72, 4.975], [7.985, 7.162, 6.975], [2.053, 8.508, 7.057], [1.996, 10.048, 4.99], [3.993, 0.115, 1.137], [4.008, 1.645, 2.98], [5.942, 3.038, 3.044], [6.002, 4.265, 0.957], [4.063, 0.278, 4.92], [4.002, 1.626, 6.965], [6.001, 3.023, 6.956], [5.987, 4.383, 5.018], [3.978, 5.59, 0.939], [4.001, 7.177, 2.96], [6.079, 8.7, 2.998], [6.001, 10.013, 0.959], [3.989, 5.706, 5.095], [4.003, 7.15, 6.985], [5.943, 8.576, 6.986], [5.989, 10.074, 5.013], [7.989, 0.189, 8.947], [7.988, 1.637, 10.95], [2.055, 3.03, 10.958], [2.002, 4.371, 8.955], [7.912, 0.28, 12.978], [7.972, 1.546, 15.027], [1.959, 2.943, 14.842], [1.999, 4.38, 12.96], [0.036, 5.738, 8.96], [7.98, 7.165, 10.944], [1.904, 8.633, 10.905], [2.0, 10.067, 8.955], [0.008, 5.727, 12.939], [7.986, 7.069, 14.979], [2.043, 8.404, 14.98], [2.001, 10.084, 13.015], [4.002, 0.216, 8.987], [4.009, 1.634, 10.914], [5.945, 3.015, 10.989], [5.994, 4.379, 8.962], [4.085, 0.296, 12.861], [4.023, 1.656, 14.874], [6.042, 2.993, 14.869], [6.004, 4.385, 12.966], [3.963, 5.714, 8.851], [3.999, 7.161, 10.974], [6.076, 8.687, 10.967], [5.994, 10.068, 8.957], [4.0, 5.711, 13.121], [4.033, 7.142, 15.013], [5.981, 8.497, 14.883], [6.006, 10.081, 12.977], [8.003, -0.073, 16.852], [0.064, 1.188, 18.847], [1.976, 2.707, 18.905], [1.95, 4.172, 16.886], [7.99, -0.149, 21.002], [7.99, 1.287, 23.087], [1.975, 2.705, 22.973], [1.986, 4.08, 20.954], [0.016, 5.576, 16.891], [7.994, 6.731, 18.934], [1.977, 8.299, 18.939], [1.906, 9.782, 16.89], [7.986, 5.485, 21.019], [7.942, 6.901, 23.029], [1.978, 8.288, 22.984], [2.063, 9.703, 21.029], [3.992, 11.283, 16.839], [3.931, 1.261, 19.042], [6.014, 2.684, 18.893], [6.052, 4.238, 16.864], [4.01, 11.143, 21.017], [3.993, 1.35, 22.931], [6.013, 2.687, 22.971], [6.002, 4.102, 21.006], [3.991, 5.559, 16.944], [4.0, 6.796, 19.005], [6.022, 8.306, 18.928], [6.096, 9.804, 16.859], [3.999, 5.484, 21.036], [4.048, 6.971, 22.993], [6.019, 8.286, 22.991], [5.949, 9.657, 21.08], [7.973, -0.152, 24.933], [0.046, 1.19, 26.857], [1.963, 2.717, 26.948], [1.948, 4.148, 24.945], [7.986, -0.183, 28.997], [8.006, 1.357, 31.027], [2.004, 2.768, 31.03], [1.983, 4.094, 28.983], [-0.001, 5.494, 24.932], [7.98, 6.715, 26.93], [1.965, 8.282, 26.904], [1.876, 9.779, 24.888], [7.978, 5.498, 29.044], [7.926, 6.984, 31.037], [2.001, 8.338, 30.994], [2.059, 9.681, 28.992], [3.997, 11.161, 24.977], [3.926, 1.264, 27.09], [6.008, 2.706, 26.927], [6.041, 4.182, 24.88], [3.992, 11.129, 29.069], [3.97, 1.296, 31.052], [5.976, 2.672, 30.962], [5.989, 4.118, 29.028], [3.996, 5.505, 24.935], [3.996, 6.792, 26.971], [6.016, 8.303, 26.946], [6.097, 9.734, 24.856], [3.99, 5.492, 29.012], [4.046, 6.961, 30.991], [5.978, 8.398, 31.096], [5.93, 9.655, 29.089]]}, "run_times": ["r²SCAN+rVV10 relaxation of a strained layer in VASP, 2 runs (32 atoms): 3,620 to 3,881 s each on 16 vCPUs (AMD EPYC).", "r²SCAN and HSE06 levels of a strained layer in VASP, 2 runs (32 atoms): 1,033 to 2,646 s each on 16 vCPUs (AMD EPYC, Intel Xeon).", "r²SCAN levels of a strained layer, without and with spin–orbit coupling, in VASP, 2 runs (32 atoms): 582 to 1,610 s each on 16 vCPUs (AMD EPYC).", "r²SCAN relaxation of the superlattice in VASP (128 atoms): 3,131 s on 60 vCPUs (AMD EPYC)."]}